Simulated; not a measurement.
{"series": "Groups on a site of P, in monolayer phosphorene", "what_changes": "what is put in", "about": "These values are gathered from the members' own records, and the series may have further members that aren't given here. A pair of members is compared in the methods that have both. The methods disagree on it if two put it in opposite orders, each by more than any stated margin, and it's otherwise too close to tell if one is within that margin. Signs are counted likewise. A percentage is null where the mean size is within the margin. Agreement between methods doesn't show that they're right.", "quantities": [{"quantity": "the neutral defect's formation energy, with every element from its own phase, in eV", "methods_and_checks": ["Plane-wave DFT, of single defects or pairs in free-standing monolayers, in cells of 72 to 252 sites at Γ, with no spin–orbit coupling. Each charge's lowest shape and spin was searched for, and charged cells are corrected to a lone defect. HSE06, r²SCAN+rVV10 and rev-vdW-DF2 are relaxed on their own lattices. The screened hybrid, whose exact exchange follows the sheet's screening, is a single point on HSE06's structure. X_Y is X on a site of Y, v a vacancy, ad an adatom and i an interstitial. The levels missed their lab check, by about 15% of the gap against 12 that were measured on substrates, and ordered those no better than chance. HSE06's type of doping was right in 24 of 26 cases. No formation energy was checked against a measurement."], "members": [{"member": "CH_P", "HSE06": 0.54, "r²SCAN+rVV10": 0.53, "rev-vdW-DF2": 0.56}, {"member": "CH₂_P", "HSE06": 0.99, "r²SCAN+rVV10": 0.9, "rev-vdW-DF2": 0.94}, {"member": "NH_P", "HSE06": 1.05, "r²SCAN+rVV10": 0.8, "rev-vdW-DF2": 0.79}, {"member": "CH₃_P", "note": "The defect bends or strains the whole cell, so its energies depend on the cell's size, and a substrate would change them.", "HSE06": 0.55, "r²SCAN+rVV10": 0.58, "rev-vdW-DF2": 0.56}, {"member": "NH₂_P", "note": "At the charge 0 the same atoms were 0.1 eV lower as another defect, in HSE06, which isn't counted.", "HSE06": 0.38, "r²SCAN+rVV10": 0.25, "rev-vdW-DF2": 0.32}, {"member": "OH_P", "HSE06": -1.41, "r²SCAN+rVV10": -1.58, "rev-vdW-DF2": -1.6}, {"member": "NH₃_P", "note": "At the charge 0 the same atoms were 0.3 eV lower as another defect, in HSE06, which isn't counted.", "HSE06": 0.73, "r²SCAN+rVV10": 0.53, "rev-vdW-DF2": 0.59}, {"member": "OH₂_P", "note": "At the charge 0 the same atoms were 0.1 eV lower as another defect, in HSE06, which isn't counted.", "HSE06": -0.93, "r²SCAN+rVV10": -1.11, "rev-vdW-DF2": -1.12}, {"member": "CN_P", "HSE06": 2.29, "r²SCAN+rVV10": 2.08, "rev-vdW-DF2": 1.95}, {"member": "CO_P", "HSE06": -0.19, "r²SCAN+rVV10": -0.6, "rev-vdW-DF2": -0.56}, {"member": "N₂_P", "note": "The defect overlaps its images, so this value depends on the cell's size. In r²SCAN+rVV10 it moves by +0.14 eV from Γ to the zone's boundary. In rev-vdW-DF2 a carrier spreads over the cell, unlike in HSE06. At the charge 0, r²SCAN+rVV10 has another shape or spin than HSE06, and rev-vdW-DF2 starts from that. At the charge 0 the same atoms were 0.7 eV lower as another defect, in HSE06, which isn't counted.", "HSE06": 2.51, "r²SCAN+rVV10": 2.08, "rev-vdW-DF2": 1.9}, {"member": "CF_P", "HSE06": -1.1, "r²SCAN+rVV10": -1.33, "rev-vdW-DF2": -1.12}, {"member": "NO_P", "HSE06": -1.57, "r²SCAN+rVV10": -1.97, "rev-vdW-DF2": -1.92}, {"member": "O₂_P", "HSE06": -3.26, "r²SCAN+rVV10": -3.71, "rev-vdW-DF2": -3.6}, {"member": "SH_P", "HSE06": 0.4, "r²SCAN+rVV10": 0.35, "rev-vdW-DF2": 0.29}], "agreement": {"margin": 0.1, "all methods": {"on_each_member's_sign": {"agree": 15, "disagree": 0}, "on_each_pair's_order": {"agree": 98, "disagree": 0, "too_close_to_tell": 7}}, "r²SCAN+rVV10 against HSE06": {"on_each_member's_sign": {"agree": 15, "disagree": 0}, "on_each_pair's_order": {"agree": 99, "disagree": 0, "too_close_to_tell": 6}, "mean_difference": -0.212, "mean_absolute_difference_as_percent_of_the_mean_size": 18.1, "mean_absolute_difference_in_changes_between_members_as_percent_of_their_mean_size": 10.4}, "rev-vdW-DF2 against HSE06": {"on_each_member's_sign": {"agree": 15, "disagree": 0}, "on_each_pair's_order": {"agree": 98, "disagree": 0, "too_close_to_tell": 7}, "mean_difference": -0.2, "mean_absolute_difference_as_percent_of_the_mean_size": 17.1, "mean_absolute_difference_in_changes_between_members_as_percent_of_their_mean_size": 11.8}}}, {"quantity": "the (+1/0) level, in eV above the middle of each method's own gap", "methods_and_checks": ["Plane-wave DFT, of single defects or pairs in free-standing monolayers, in cells of 72 to 252 sites at Γ, with no spin–orbit coupling. Each charge's lowest shape and spin was searched for, and charged cells are corrected to a lone defect. HSE06, r²SCAN+rVV10 and rev-vdW-DF2 are relaxed on their own lattices. The screened hybrid, whose exact exchange follows the sheet's screening, is a single point on HSE06's structure. X_Y is X on a site of Y, v a vacancy, ad an adatom and i an interstitial. The levels missed their lab check, by about 15% of the gap against 12 that were measured on substrates, and ordered those no better than chance. HSE06's type of doping was right in 24 of 26 cases. No formation energy was checked against a measurement."], "members": [{"member": "CH_P", "note": "No such level was found in or near the gap."}, {"member": "CH₂_P", "note": "HSE06's gap is 1.60 eV. In HSE06 at the charge +1 the group has parted, so this level includes breaking its bond.", "HSE06": -0.53, "screened hybrid": -0.58, "r²SCAN+rVV10": -0.59, "rev-vdW-DF2": -0.56}, {"member": "NH_P", "note": "HSE06's gap is 1.60 eV. In HSE06 at the charge +1 the group has parted, so this level includes breaking its bond.", "HSE06": -0.77, "screened hybrid": -0.81, "r²SCAN+rVV10": -0.82, "rev-vdW-DF2": -0.76}, {"member": "CH₃_P", "note": "No such level was found in or near the gap."}, {"member": "NH₂_P", "note": "No such level was found in or near the gap."}, {"member": "OH_P", "note": "No such level was found in or near the gap."}, {"member": "NH₃_P", "note": "HSE06's gap is 1.60 eV. At the charge +1, r²SCAN+rVV10 has another shape or spin than HSE06, and rev-vdW-DF2 starts from that. At the charge 0 the same atoms were 0.3 eV lower as another defect, in HSE06, which isn't counted.", "HSE06": -0.89, "screened hybrid": -0.96, "r²SCAN+rVV10": -0.86, "rev-vdW-DF2": -0.66}, {"member": "OH₂_P", "note": "HSE06's gap is 1.60 eV. At the charge +1, r²SCAN+rVV10 has another shape or spin than HSE06, and rev-vdW-DF2 starts from that. At the charge 0 the same atoms were 0.1 eV lower as another defect, in HSE06, which isn't counted.", "HSE06": -0.87, "screened hybrid": -0.91, "r²SCAN+rVV10": -0.82, "rev-vdW-DF2": -0.63}, {"member": "CN_P", "note": "No such level was found in or near the gap."}, {"member": "CO_P", "note": "HSE06's gap is 1.60 eV. The defect overlaps its images, so this value depends on the cell's size. In r²SCAN+rVV10 it moves by -0.27 eV from Γ to the zone's boundary.", "HSE06": -1.11, "screened hybrid": -1.04, "r²SCAN+rVV10": -0.8, "rev-vdW-DF2": -0.64}, {"member": "N₂_P", "note": "HSE06's gap is 1.60 eV. In rev-vdW-DF2 a carrier spreads over the cell, unlike in HSE06. At the charge 0, r²SCAN+rVV10 has another shape or spin than HSE06, and rev-vdW-DF2 starts from that. At the charge +1 the carrier is lower when spread over the cell in r²SCAN+rVV10, where a higher state that holds it is counted. At the charge 0 the same atoms were 0.7 eV lower as another defect, in HSE06, which isn't counted.", "HSE06": -0.76, "screened hybrid": -0.82, "r²SCAN+rVV10": -0.85, "rev-vdW-DF2": -0.78}, {"member": "CF_P", "note": "HSE06's gap is 1.60 eV. At the charge +1, r²SCAN+rVV10 has another shape or spin than HSE06, and rev-vdW-DF2 starts from that. At the charge +1 the carrier is lower when spread over the cell in r²SCAN+rVV10, where a higher state that holds it is counted.", "HSE06": -1.07, "screened hybrid": -1.0, "r²SCAN+rVV10": -1.24, "rev-vdW-DF2": -1.05}, {"member": "NO_P", "note": "No such level was found in or near the gap."}, {"member": "O₂_P", "note": "HSE06's gap is 1.60 eV.", "HSE06": -0.84, "screened hybrid": -0.9, "r²SCAN+rVV10": -0.84, "rev-vdW-DF2": -0.67}, {"member": "SH_P", "note": "No such level was found in or near the gap."}], "agreement": {"margin": 0.1, "all methods": {"on_each_member's_sign": {"agree": 8, "disagree": 0}, "on_each_pair's_order": {"agree": 6, "disagree": 4, "too_close_to_tell": 18}}, "screened hybrid against HSE06": {"on_each_member's_sign": {"agree": 8, "disagree": 0}, "on_each_pair's_order": {"agree": 15, "disagree": 0, "too_close_to_tell": 13}, "mean_difference": -0.0225, "mean_absolute_difference_as_percent_of_the_mean_size": 6.7, "mean_absolute_difference_in_changes_between_members_as_percent_of_their_mean_size": 28.3}, "r²SCAN+rVV10 against HSE06": {"on_each_member's_sign": {"agree": 8, "disagree": 0}, "on_each_pair's_order": {"agree": 12, "disagree": 0, "too_close_to_tell": 16}, "mean_difference": 0.0025, "mean_absolute_difference_as_percent_of_the_mean_size": 11.1, "mean_absolute_difference_in_changes_between_members_as_percent_of_their_mean_size": 73.0}, "rev-vdW-DF2 against HSE06": {"on_each_member's_sign": {"agree": 8, "disagree": 0}, "on_each_pair's_order": {"agree": 9, "disagree": 4, "too_close_to_tell": 15}, "mean_difference": 0.136, "mean_absolute_difference_as_percent_of_the_mean_size": 17.4, "mean_absolute_difference_in_changes_between_members_as_percent_of_their_mean_size": 93.5}}}, {"quantity": "the (0/-1) level, in eV above the middle of each method's own gap", "methods_and_checks": ["Plane-wave DFT, of single defects or pairs in free-standing monolayers, in cells of 72 to 252 sites at Γ, with no spin–orbit coupling. Each charge's lowest shape and spin was searched for, and charged cells are corrected to a lone defect. HSE06, r²SCAN+rVV10 and rev-vdW-DF2 are relaxed on their own lattices. The screened hybrid, whose exact exchange follows the sheet's screening, is a single point on HSE06's structure. X_Y is X on a site of Y, v a vacancy, ad an adatom and i an interstitial. The levels missed their lab check, by about 15% of the gap against 12 that were measured on substrates, and ordered those no better than chance. HSE06's type of doping was right in 24 of 26 cases. No formation energy was checked against a measurement."], "members": [{"member": "CH_P", "note": "No such level was found in or near the gap."}, {"member": "CH₂_P", "note": "HSE06's gap is 1.60 eV.", "HSE06": 0.52, "screened hybrid": 0.5, "r²SCAN+rVV10": 0.46, "rev-vdW-DF2": 0.41}, {"member": "NH_P", "note": "HSE06's gap is 1.60 eV.", "HSE06": 0.3, "screened hybrid": 0.29, "r²SCAN+rVV10": 0.27, "rev-vdW-DF2": 0.27}, {"member": "CH₃_P", "note": "HSE06's gap is 1.60 eV. At the charge -1 the carrier is lower when spread over the cell in r²SCAN+rVV10, where a higher state that holds it is counted.", "HSE06": 1.13, "screened hybrid": 1.01, "r²SCAN+rVV10": 0.96}, {"member": "NH₂_P", "note": "HSE06's gap is 1.60 eV. In HSE06 at the charge 0 the group has parted, so this level includes breaking its bond. At the charge -1 the carrier is lower when spread over the cell in HSE06 and r²SCAN+rVV10, where a higher state that holds it is counted. At the charge 0 the same atoms were 0.1 eV lower as another defect, in HSE06, which isn't counted.", "HSE06": 1.22, "screened hybrid": 1.15, "r²SCAN+rVV10": 1.09}, {"member": "OH_P", "note": "HSE06's gap is 1.60 eV. In HSE06 at the charge 0 the group has parted, so this level includes breaking its bond. At the charge -1 the carrier is lower when spread over the cell in HSE06 and r²SCAN+rVV10, where a higher state that holds it is counted.", "HSE06": 1.35, "screened hybrid": 1.27, "r²SCAN+rVV10": 1.23, "rev-vdW-DF2": 1.25}, {"member": "NH₃_P", "note": "HSE06's gap is 1.60 eV. At the charge 0 the same atoms were 0.3 eV lower as another defect, in HSE06, which isn't counted.", "HSE06": 0.36, "screened hybrid": 0.36, "r²SCAN+rVV10": 0.36, "rev-vdW-DF2": 0.38}, {"member": "OH₂_P", "note": "HSE06's gap is 1.60 eV. At the charge 0 the same atoms were 0.1 eV lower as another defect, in HSE06, which isn't counted.", "HSE06": 0.08, "screened hybrid": 0.07, "r²SCAN+rVV10": 0.07, "rev-vdW-DF2": 0.12}, {"member": "CN_P", "note": "HSE06's gap is 1.60 eV. The defect overlaps its images, so this value depends on the cell's size. In r²SCAN+rVV10 it moves by +0.15 eV from Γ to the zone's boundary.", "HSE06": 0.98, "screened hybrid": 0.89, "r²SCAN+rVV10": 0.76}, {"member": "CO_P", "note": "HSE06's gap is 1.60 eV.", "HSE06": 0.06, "screened hybrid": 0.07, "r²SCAN+rVV10": 0.12, "rev-vdW-DF2": 0.19}, {"member": "N₂_P", "note": "HSE06's gap is 1.60 eV. In rev-vdW-DF2 a carrier spreads over the cell, unlike in HSE06. At the charge 0, r²SCAN+rVV10 has another shape or spin than HSE06, and rev-vdW-DF2 starts from that. At the charge 0 the same atoms were 0.7 eV lower as another defect, in HSE06, which isn't counted.", "HSE06": -0.04, "screened hybrid": -0.12, "r²SCAN+rVV10": -0.06, "rev-vdW-DF2": 0.05}, {"member": "CF_P", "note": "HSE06's gap is 1.60 eV.", "HSE06": 1.19, "screened hybrid": 1.13}, {"member": "NO_P", "note": "HSE06's gap is 1.60 eV. At the charge -1, r²SCAN+rVV10 has another shape or spin than HSE06, and rev-vdW-DF2 starts from that. At the charge -1 the carrier is lower when spread over the cell in HSE06 and r²SCAN+rVV10, where a higher state that holds it is counted.", "HSE06": 1.21, "screened hybrid": 1.09, "r²SCAN+rVV10": 1.06, "rev-vdW-DF2": 1.09}, {"member": "O₂_P", "note": "HSE06's gap is 1.60 eV.", "HSE06": 0.48, "screened hybrid": 0.49, "r²SCAN+rVV10": 0.46, "rev-vdW-DF2": 0.44}, {"member": "SH_P", "note": "No such level was found in or near the gap."}], "agreement": {"margin": 0.1, "all methods": {"on_each_member's_sign": {"agree": 10, "disagree": 0, "too_close_to_tell": 3}, "on_each_pair's_order": {"agree": 64, "disagree": 0, "too_close_to_tell": 14}}, "screened hybrid against HSE06": {"on_each_member's_sign": {"agree": 10, "disagree": 0, "too_close_to_tell": 3}, "on_each_pair's_order": {"agree": 68, "disagree": 0, "too_close_to_tell": 10}, "mean_difference": -0.0492, "mean_absolute_difference_as_percent_of_the_mean_size": 7.6, "mean_absolute_difference_in_changes_between_members_as_percent_of_their_mean_size": 9.4}, "r²SCAN+rVV10 against HSE06": {"on_each_member's_sign": {"agree": 9, "disagree": 0, "too_close_to_tell": 3}, "on_each_pair's_order": {"agree": 57, "disagree": 0, "too_close_to_tell": 9}, "mean_difference": -0.0725, "mean_absolute_difference_as_percent_of_the_mean_size": 12.8, "mean_absolute_difference_in_changes_between_members_as_percent_of_their_mean_size": 16.3}, "rev-vdW-DF2 against HSE06": {"on_each_member's_sign": {"agree": 6, "disagree": 0, "too_close_to_tell": 3}, "on_each_pair's_order": {"agree": 28, "disagree": 0, "too_close_to_tell": 8}, "mean_difference": -0.0133, "mean_absolute_difference_as_percent_of_the_mean_size": 15.5, "mean_absolute_difference_in_changes_between_members_as_percent_of_their_mean_size": 19.3}}}]}